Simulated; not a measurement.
{"formula": "Tl5AuBr8", "space_group": "I-4", "property": "electric field gradients and quadrupole couplings", "method": {"name": "r²SCAN+rVV10", "program": "dft", "known_error": "These runs use's own PAW data, which differ from the ground state's."}, "notes": ["The gradients are for atoms at rest. Vzz is the tensor's principal value of largest size. A coupling is the size of eQVzz/h, for the isotope's tabulated quadrupole moment Q (Stone, IAEA, INDC(NDS)-0833, 2021). A site's number counts its element's sites in the structure's order.", "Spin–orbit coupling is left out, which can move the gradients at and beside Tl and Au. In our tests it moved some heavy elements' by next to nothing, and Bi's in Bi₂Se₃ by over half.", "We haven't compared a gradient at Tl1 and Tl2 with measurement, so the known error doesn't cover it."], "caution": "The crystal's structure or ground state is in some doubt; see the notes after the results.", "structure": {"cell": {"a": 9.35, "c": 10.455}, "sites": [["Tl", "2a", 0, 0, 0], ["Tl", "8g", 0.1089, 0.2574, 0.6002], ["Au", "2c", 0, 0.5, 0.25], ["Br", "8g", 0.0579, 0.2435, 0.2579], ["Br", "8g", 0.0743, 0.3101, 0.8989]], "relaxed_in": "r²SCAN+rVV10", "starting_structure": "a calculated one from the Alexandria database"}, "values": {"sites": {"Tl1": {"Vzz_1e21_V_per_m2": 12.3, "asymmetry": 0.0}, "Tl2": {"Vzz_1e21_V_per_m2": -9.86, "asymmetry": 0.39}, "Au": {"Vzz_1e21_V_per_m2": 1.7, "asymmetry": 0.0, "Vzz_axis": "along c", "isotope": "197Au", "quadrupole_coupling_size_MHz": 22.5, "highest_NQR_line_MHz": 11.3}, "Br1": {"Vzz_1e21_V_per_m2": 58.4, "asymmetry": 0.15, "isotope": "79Br", "quadrupole_coupling_size_MHz": 436, "highest_NQR_line_MHz": 219}, "Br2": {"Vzz_1e21_V_per_m2": 5.98, "asymmetry": 0.15, "isotope": "79Br", "quadrupole_coupling_size_MHz": 44.7, "highest_NQR_line_MHz": 22.4}}}, "ground_state": {"method": "r²SCAN+rVV10", "program": "dft", "energy_above_hull_meV_per_atom": 42, "magnetic_order": "none"}, "notes_on_the_results": {"notes": ["By Löwdin's projections in the DFT code, Au's d orbitals hold 9.37 electrons, and dxy + dx²−y² − (dxz + dyz)/2 − dz² is −0.50, with z along the axis of Vzz. These counts move charge from anions to cations, so they compare only between sites with like neighbours, and to about 0.03 electron. A positive imbalance makes Vzz more positive, but uneven p orbitals, which aren't counted, often outweigh it.", "The gradient at Au is less sure than the known error says. Those of linear gold(I) were 11 to 38% too small, and those of square-planar gold(III) up to 1.9 mm/s off, most of all where the measured one is near zero.", "The remaining notes are on the crystal's structure and ground state.", "In r²SCAN+rVV10, a gap as narrow as this crystal's is often half the real one, or less."]}, "run_times": {"this_property": ["r²SCAN+rVV10 single point with electric field gradients (14 atoms, 96 k-points): 55 s on 4 vCPUs (Intel Xeon).", "r²SCAN+rVV10 single point (14 atoms, 96 k-points): 55 s on 4 vCPUs (Intel Xeon).", "Together these used 7.3 vCPU-minutes."]}}